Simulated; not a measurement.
{"formula": "Sc3NiAg", "space_group": "Fmmm", "property": "electric field gradients and quadrupole couplings", "method": {"name": "r²SCAN", "program": "our DFT code", "known_error": "In our tests on 74 crystals, 83 quadrupole couplings of various elements lay typically 10% from the measured ones, and within 25% four times in five, though small ones can be far off."}, "notes": ["The gradients are for atoms at rest. Vzz is the tensor's principal value of largest size. A coupling is the size of eQVzz/h, for the isotope's tabulated quadrupole moment Q (Stone, IAEA, INDC(NDS)-0833, 2021). A site's number counts its element's sites in the structure's order.", "The gradient at Ni is less sure than the known error says. In our repeats of gradients over 0.3 × 10²¹ V/m² that passed our other checks, our DFT code's and VASP's sizes differed by over a quarter at 17 of 48 sites of Ni and 12 of 44 of Ir, against 4% of all others."], "caution": "Some of these results are doubtful; see the notes after them.", "structure": {"cell": {"a": 5.928, "b": 8.872, "c": 14.917}, "sites": [["Sc", "8i", 0, 0, 0.1994], ["Sc", "16m", 0, 0.1902, 0.392], ["Ni", "8f", 0.25, 0.25, 0.25], ["Ag", "8g", 0.219, 0, 0]], "relaxed_in": "r²SCAN", "starting_structure": "a calculated one from the Alexandria database"}, "values": {"sites": {"Sc1": {"Vzz_1e21_V_per_m2": 3.28, "asymmetry": 0.15, "Vzz_axis": "along c", "isotope": "45Sc", "quadrupole_coupling_size_MHz": 17.5, "highest_NQR_line_MHz": 3.74}, "Sc2": {"Vzz_1e21_V_per_m2": 3.55, "asymmetry": 0.26, "Vzz_axis": "at 82° to its shortest bond (to Ni)", "isotope": "45Sc", "quadrupole_coupling_size_MHz": 18.9, "highest_NQR_line_MHz": 4.02}, "Ni": {"Vzz_1e21_V_per_m2": -0.55, "asymmetry": 0.0, "isotope": "61Ni", "quadrupole_coupling_size_MHz": 2.16, "highest_NQR_line_MHz": 1.08}, "Ag": {"Vzz_1e21_V_per_m2": 3.24, "asymmetry": 0.28}}}, "ground_state": {"method": "r²SCAN", "program": "our DFT code", "energy_above_hull_meV_per_atom": 87, "magnetic_order": "none"}, "notes_on_the_results": {"notes": ["At Ni and Ag, a coarser mesh of k-points may change the gradient by up to a quarter, or by 0.04 × 10²¹ V/m² where it is small."]}, "run_times": {"this_property": ["Our DFT code, r²SCAN single point with electric field gradients, 2 runs (10 atoms): 16 s (980 k-points) and 26 s (2,025 k-points) on 16 vCPUs (AMD EPYC)."]}}